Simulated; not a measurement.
{"title": "Selective deposition: binding and first reactions of Si(nBu)(OH)₃ [butyltrihydroxysilane] on bare Ru(0001)", "notation": "A star marks what is bound to the surface. nBu is butyl and OH is hydroxo.", "series": [{"series": "Selective deposition: Si(nBu)(OH)₃ [butyltrihydroxysilane] on each surface", "what_changes": "the surface"}, {"series": "Selective deposition: each inhibitor on bare Ru(0001)", "what_changes": "the inhibitor"}], "method": {"slab": "The slab was cut from the bulk crystal, with 4 atomic layers. The lowest 2 are held at the bulk's places. For this record DFT relaxed all but the 32 held atoms of the slab's 64 (Ru₆₄), in a periodic cell of 10.79 by 10.79 Å at 120° (1.01 nm²) that is 30 Å high.", "dft": "Plane-wave PAW DFT, with a cutoff of 540 eV (around which the plane waves fade out), a 3×3 mesh of k-points shifted from Γ by 0.5 and 0.5 of a step, Gaussian smearing of 0.2 eV and a dipole correction. Each gas is one molecule in a box, at the same cutoff. Structures were converged on r²SCAN+rVV10's own forces, to 0.03 eV/Å unless a doubt says otherwise, by our optimiser, in which a learned potential only chooses the next point. Each energy is then a single point with a search for lower electronic states, magnetic ones included. The values in optB88-vdW, rev-vdW-DF2 and RPBE are such single points on r²SCAN+rVV10's structures, and not those methods' own minima or saddles. RPBE has no dispersion term, so can put a state that dispersion binds, as it does a large adsorbed molecule, far too high.", "search_for_poses": "Poses of the whole molecule were proposed by the learned potential PET-MAD-S 1.6.0 and another learned potential, from 240 starts and by brief heating. DFT relaxed 6 of the lowest. The bound state is the lowest that stayed whole, of those and of the reactions' own starts, and a lower one may exist.", "search_for_reactions": "The sorts of reaction were chosen by rule, from the molecule's groups and the face's sites. Each was searched with the potential PET-MAD (PET-MAD-S 1.6, learned from r²SCAN without spin), with D3(BJ) added, from many docked starts at a few sites of each kind and from the lowest poses, by climbing from half-made bonds and by driving them. DFT followed the likeliest paths of the likeliest sorts, going by their tops and by how firmly their products are held. A product is its own path's, and a lower one may lie at another site. A saddle has a negative curvature in DFT, and was followed down on both sides. No barrier was searched for between the gas, the bound state and a path's own start. A lower path, or another reaction altogether, may exist.", "warnings": "The optimiser's points go through the program's interface for dynamics, which can warn of a trajectory's energy whenever the search jumps to an unrelated structure. A real change of electronic state at a given structure shows against its single point, and is then listed as a doubt.", "states": "All of these are r²SCAN+rVV10's, unless a key names another method. An atom's number is its place in the cell, and a bonded neighbour is any atom within about 1.3 times the sum of the covalent radii, which at a saddle can be a mere contact. Energies count from the surface before the step, with any arriving gas far away. An imaginary wavenumber is from DFT's curvature along a direction that the optimiser's model gave, so its size is a lower limit. Where a molecule has no bound empty level, its LUMO is a state of its box. A d band's centre is taken from 10 eV below the Fermi level to 5 eV above. The dipole is the whole cell's, and is positive where its positive end is on top. Lists of vibrations hold the other atoms still, and so can give a smaller imaginary one. Positions are those of the molecule and the atoms that hold it, with the vacuum along +z."}, "known_errors": ["This method's transition states missed our check against measurements: r²SCAN+rVV10 put 18 of 19, mostly of small molecules on silicon and metals, lower against the gas than experiments do, and was off by 0.38 eV on average (76% of their mean size, or 3.7 decades in a rate at 250 °C), and rev-vdW-DF2 by 0.30 eV (59%). A second check judged r²SCAN+rVV10's mean errors by pass marks that we fixed beforehand. Its measurements are mostly of small molecules, and its desorptions mostly of weakly bound ones, near 200 K. The 55 free-energy barriers to desorption from metals were 22% off, mostly too high, which passes, but is no better than guessing one value for all (rev-vdW-DF2 was 30% off, mostly too low, and misses). Without Au and Ag r²SCAN+rVV10's error is 32%, which would miss. The 31 on bare oxides and graphite were 18% off, which passes (rev-vdW-DF2 was 29% off, and misses). The 20 prefactors of desorption were 1.5 decades off, mostly too high, which only just passes, but is no better than guessing one value for all. The 16 free-energy barriers to a first reaction on metals were 26% off, mostly too low, which misses (rev-vdW-DF2 was 26% off, mostly too low, and misses). The 14 free-energy barriers to a layer's decomposition on metals were 51% off, mostly too high, which misses, and is no better than guessing one value for all (rev-vdW-DF2 was 50% off, and misses). The worst was four times too high, in a perfect layer that left its fragments no free site, and 3 more layers gave no value. The 10 chances that a precursor reacts at a collision were 4.2 decades off, too high in 8, which misses, and is no better than guessing one value for all (rev-vdW-DF2 was 4.0 decades off, too high in 8, and misses). About half of those references are our estimates from the dose that saturates a face, whereas the calculation is for its best site. The 12 chances that H₂ or CH₄ reacts at a collision with a metal were 1.6 decades off, too high in 12, which passes (rev-vdW-DF2 was 1.0 decades off, too high in 10, and passes). The 43 full layers' densities were 27% off, which misses. On metals the outcome was right for 42 of 43 molecules that react on heating, and 18 of 27 that leave whole, which misses. Another 5 of its slowest cases hadn't ended. No rate was checked for a precursor of Mo, Ru or Hf, on a native oxide, or for any precursor on a layer.", "In r²SCAN+rVV10, 39 bound states moved by 0.02 eV on average (1% of the binding), and by 0.2 eV at most. The tops of 34 fastest reactions moved by 0.11 eV (11% of the barrier): four were lower by 0.1 to 0.5 eV, and three were higher, the worst by 0.8 and 1.2 eV. Once a slower reaction's top fell by 0.5 eV, which made it the fastest. Both searches share their potentials and their rules for sites, so they can miss the same path.", "Outside the rates, energies are electronic ones, extrapolated to no smearing, with no zero-point, thermal or entropy terms and no spin–orbit coupling. They hold for this slab and coverage, and the slab's size wasn't varied for this case.", "The face is one ideal slab, without steps, defects or impurities other than any that its description names, and it carries one such molecule in each cell.", "These are calculated steps on ideal slabs, and no forecast of whether or where a film grows, even where the methods agree. A rule that we built on such steps called 22 of 50 published cases of selective deposition rightly (44%), where always saying “no selectivity” gets 25."], "binding": {"value": {"quantity": "adsorption energy, which is negative where it binds. With its sign turned it's the barrier to desorption, if none lies in the way of adsorption", "eV": {"r²SCAN+rVV10": -1.7, "optB88-vdW": -1.43, "rev-vdW-DF2": -1.33, "RPBE": 0.24}, "agreement": "The slab's 3 methods with dispersion agree on the sign, and span 0.37 eV, or 22% of r²SCAN+rVV10's value. RPBE, without dispersion, has the opposite sign to r²SCAN+rVV10."}, "relaxed_poses_above_the_lowest_in_r²SCAN+rVV10_eV": "0.00, 0.01, 0.01, 0.01, 0.13, 0.13. These are the relaxations' own energies, before any search for a lower magnetic state.", "held_by": "2 bonds between its O and the face's Ru", "shortest_distances_Å": {"its O to the face's Ru": 2.26}, "states": {"the surface alone": {"bonded_neighbours_Å": {"Ru49": "9 Ru at 2.57 to 2.70", "Ru64": "9 Ru at 2.57 to 2.70"}, "bader_charges_e": {"Ru49": -0.06, "Ru64": -0.06}, "work_function_eV": 5.15, "d_band_centres_from_the_fermi_level_eV": {"Ru49": -1.65, "Ru64": -1.65}, "dipole_e_Å": 0.02}, "the free molecule": {"bonded_neighbours_Å": {"Si65": "O81 1.64, O79 1.64, O83 1.64, C69 1.85", "O79": "H80 0.96, Si65 1.64", "O81": "H82 0.96, Si65 1.64"}, "bader_charges_e": {"Si65": 3.23, "O79": -1.43, "O81": -1.43}, "homo_lumo_gap_eV": {"r²SCAN+rVV10": 6.62}}, "the bound molecule": {"bonded_neighbours_Å": {"Ru49": "O81 2.26, 9 Ru at 2.59 to 2.75", "Ru64": "O79 2.26, 9 Ru at 2.58 to 2.75", "Si65": "O83 1.61, O81 1.66, O79 1.67, C69 1.85", "O79": "H80 0.97, Si65 1.67, Ru64 2.26", "O81": "H82 0.97, Si65 1.66, Ru49 2.26"}, "bader_charges_e": {"Ru49": 0.11, "Ru64": 0.11, "Si65": 3.22, "O79": -1.43, "O81": -1.43, "sum over the atoms from the gas": -0.01}, "work_function_eV": 3.98, "dipole_e_Å": 0.67}}, "vibrations": {"method": "r²SCAN+rVV10, harmonic, with imaginary wavenumbers written as negative", "moving_atoms": "C4H12O3Si", "zero_point_energy_less_the_reactants_eV": 0.01, "wavenumbers_per_cm": [3706, 3690, 3605, 3078, 3064, 3056, 3043, 3007, 3003, 2995, 2981, 2873, 1489, 1479, 1478, 1457, 1435, 1394, 1372, 1327, 1312, 1295, 1227, 1199, 1087, 1063, 1038, 998, 978, 923, 899, 878, 871, 842, 795, 776, 759, 708, 663, 492, 432, 389, 365, 341, 311, 281, 265, 253, 250, 239, 219, 144, 141, 110, 102, 72, 60, 53, 36, -7]}, "positions_Å": "Ru49 1.35 0.79 12.33; Ru64 -0.01 -1.57 12.33; Si65 0.30 -0.14 15.51; C66 4.01 -3.03 15.99; C67 3.09 -1.82 15.99; C68 1.94 -1.95 16.98; C69 1.06 -0.69 17.10; H70 4.82 -2.90 15.27; H71 4.46 -3.18 16.98; H72 3.46 -3.93 15.72; H73 2.69 -1.70 14.97; H74 3.67 -0.91 16.21; H75 1.32 -2.80 16.68; H76 2.35 -2.19 17.97; H77 0.24 -0.86 17.81; H78 1.64 0.14 17.51; O79 -0.06 -1.49 14.58; H80 -0.89 -1.95 14.77; O81 1.41 0.69 14.58; H82 2.35 0.57 14.77; O83 -1.01 0.76 15.77; H84 -1.46 1.19 15.02"}, "reactions": [{"sort": "scission of its O–H bond", "equation": "Si(nBu)(OH)₃ → C₄H₁₁O₃Si* + H*, by O–H scission", "reacting_bonds": {"where_the_path's_search_began": "with the molecule's H brought to a Ru atom bonded to nine Ru, and its O to a Ru atom bonded to nine Ru", "bonds_to_break": ["O79–H80"], "pairs_that_the_search_drew_together": ["H80–Ru55", "O79–Ru51"]}, "outcome": "One saddle was found on the path. The product has a lower form, which a learned potential found and DFT relaxed, and the way to it wasn't calculated. The reaction energy is that form's.", "values": [{"quantity": "barrier, from the bound molecule to the highest saddle", "eV": {"r²SCAN+rVV10": 0.48, "optB88-vdW": 0.53, "rev-vdW-DF2": 0.47, "RPBE": 0.81}, "agreement": "The slab's 3 methods with dispersion span 0.06 eV, or 13% of r²SCAN+rVV10's value."}, {"quantity": "energy of the highest saddle, from the reactants apart", "eV": {"r²SCAN+rVV10": -1.22, "optB88-vdW": -0.9, "rev-vdW-DF2": -0.86, "RPBE": 1.05}, "agreement": "The slab's 3 methods with dispersion agree on the sign, and span 0.36 eV, or 30% of r²SCAN+rVV10's value. RPBE, without dispersion, has the opposite sign to r²SCAN+rVV10."}, {"quantity": "reaction energy with all the products on the surface, from the reactants apart", "eV": {"r²SCAN+rVV10": -2.53, "optB88-vdW": -2.16, "rev-vdW-DF2": -2.09, "RPBE": -0.34}, "agreement": "The slab's 3 methods with dispersion agree on the sign, and span 0.44 eV, or 17% of r²SCAN+rVV10's value. RPBE, without dispersion, has the same sign as r²SCAN+rVV10."}], "states": [{"state": "the path's start", "is": "a minimum", "energy_eV": -1.68, "lengths_Å": {"O79–H80": 0.97, "H80–Ru55": 2.9, "O79–Ru51": 2.3}, "bonded_neighbours_Å": {"Ru51": "O79 2.30, 9 Ru at 2.58 to 2.75", "Ru55": "9 Ru at 2.56 to 2.72", "O79": "H80 0.97, Si65 1.66, Ru51 2.30", "H80": "O79 0.97"}, "bader_charges_e": {"Ru51": 0.08, "Ru55": -0.12, "O79": -1.44, "H80": 0.6, "sum over the atoms from the gas": -0.03}, "work_function_eV": 3.64, "dipole_e_Å": 0.85, "other_bonds_since_the_reactants": "Ru62–O81 formed"}, {"state": "the saddle", "is": "a saddle", "energy_eV": -1.22, "lengths_Å": {"O79–H80": 1.32, "H80–Ru55": 2.22, "O79–Ru51": 2.18}, "imaginary_wavenumber_per_cm": 1298, "bonded_neighbours_Å": {"Ru51": "O79 2.18, 9 Ru at 2.57 to 2.75", "Ru55": "9 Ru at 2.57 to 2.74", "O79": "Si65 1.62, Ru51 2.18", "H80": "none"}, "bader_charges_e": {"Ru51": 0.16, "Ru55": -0.03, "O79": -1.4, "H80": 0.18, "sum over the atoms from the gas": -0.39}, "work_function_eV": 4.16, "dipole_e_Å": 0.56, "other_bonds_since_the_reactants": "Ru62–O81 formed"}, {"state": "the path's end", "is": "a minimum", "energy_eV": -2.28, "lengths_Å": {"O79–H80": 3.12, "H80–Ru55": 1.94, "O79–Ru51": 2.01}, "bonded_neighbours_Å": {"Ru51": "O79 2.01, 9 Ru at 2.57 to 2.75", "Ru55": "H80 1.94, 9 Ru at 2.56 to 2.76", "O79": "Si65 1.60, Ru51 2.01", "H80": "Ru54 1.85, Ru50 1.91, Ru55 1.94"}, "bader_charges_e": {"Ru51": 0.26, "Ru55": 0.05, "O79": -1.44, "H80": -0.28, "sum over the atoms from the gas": -0.86}, "work_function_eV": 4.24, "dipole_e_Å": 0.51, "other_bonds_since_the_reactants": "Ru50–H80, Ru54–H80 and Ru62–O81 formed"}, {"state": "the settled product", "bonded_neighbours_Å": {"Ru51": "O79 2.18, 9 Ru at 2.55 to 2.74", "Ru55": "9 Ru at 2.56 to 2.73", "O79": "Si65 1.63, Ru50 2.17, Ru51 2.18", "H80": "Ru64 1.89, Ru59 1.90, Ru60 1.90"}, "bader_charges_e": {"Ru51": 0.12, "Ru55": 0.09, "O79": -1.41, "H80": -0.29}, "work_function_eV": 4.41, "dipole_e_Å": 0.42}], "vibrations_at_its_top": {"method": "r²SCAN+rVV10, harmonic, with imaginary wavenumbers written as negative", "moving_atoms": "C4H12O3Si", "zero_point_energy_less_the_reactants_eV": -0.25, "wavenumbers_per_cm": [3872, 3751, 3081, 3045, 3020, 3014, 3006, 2947, 2825, 2785, 2728, 1476, 1462, 1448, 1427, 1397, 1385, 1361, 1312, 1289, 1259, 1199, 1174, 1087, 1063, 1019, 994, 958, 923, 892, 887, 878, 839, 801, 779, 708, 703, 643, 516, 439, 425, 385, 368, 358, 297, 268, 251, 238, 208, 187, 173, 156, 146, 127, 100, 76, 69, 51, 33, -1299]}, "positions_Å": {"the saddle": "Ru51 -1.34 5.47 12.31; Ru55 1.36 5.43 12.31; Ru62 -2.71 3.10 12.33; Si65 -2.19 4.58 15.30; C66 -4.41 9.47 15.80; C67 -4.68 7.99 15.63; C68 -3.42 7.15 15.58; C69 -3.69 5.66 15.41; H70 -5.33 10.06 15.78; H71 -3.89 9.67 16.75; H72 -3.76 9.85 15.00; H73 -5.25 7.83 14.68; H74 -5.35 7.62 16.42; H75 -2.78 7.51 14.75; H76 -2.82 7.32 16.49; H77 -4.32 5.28 16.23; H78 -4.34 5.50 14.51; O79 -0.99 5.27 14.46; H80 -0.15 4.59 13.70; O81 -2.70 3.15 14.56; H82 -2.32 2.33 14.89; O83 -1.66 4.14 16.78; H84 -0.73 4.27 16.96", "the settled product": "Ru50 0.01 3.14 12.30; Ru51 -1.32 5.45 12.28; Ru55 1.33 5.45 12.30; Ru59 4.06 5.44 12.33; Ru60 2.69 7.82 12.33; Ru62 -2.72 3.11 12.34; Ru64 -5.38 7.80 12.33; Si65 -1.21 4.20 15.20; C66 -0.77 9.46 16.21; C67 -1.70 8.26 16.22; C68 -0.99 6.95 15.91; C69 -1.93 5.74 15.92; H70 -1.30 10.39 16.40; H71 0.01 9.35 16.97; H72 -0.27 9.55 15.24; H73 -2.50 8.40 15.47; H74 -2.21 8.18 17.19; H75 -0.52 7.05 14.91; H76 -0.16 6.80 16.61; H77 -2.28 5.54 16.94; H78 -2.82 5.97 15.33; O79 -0.23 4.55 13.93; H80 4.05 7.01 13.39; O81 -2.47 3.27 14.57; H82 -2.61 2.40 14.97; O83 -0.44 3.30 16.32; H84 0.23 2.69 16.00"}}, {"sort": "scission of its Si–OH bond", "equation": "Si(nBu)(OH)₃ → Si(nBu)(OH)₂* + OH*", "reacting_bonds": {"where_the_path's_search_began": "with the molecule's Si brought to a Ru atom bonded to nine Ru, and its O to a Ru atom bonded to nine Ru", "bonds_to_break": ["Si65–O83"], "pairs_that_the_search_drew_together": ["Si65–Ru49", "O83–Ru53"]}, "outcome": "One saddle was found on the path.", "values": [{"quantity": "barrier, from the bound molecule to the highest saddle", "eV": {"r²SCAN+rVV10": 0.29, "optB88-vdW": 0.35, "rev-vdW-DF2": 0.25, "RPBE": 0.63}, "agreement": "The slab's 3 methods with dispersion span 0.10 eV, or 34% of r²SCAN+rVV10's value."}, {"quantity": "energy of the highest saddle, from the reactants apart", "eV": {"r²SCAN+rVV10": -1.4, "optB88-vdW": -1.08, "rev-vdW-DF2": -1.08, "RPBE": 0.87}, "agreement": "The slab's 3 methods with dispersion agree on the sign, and span 0.32 eV, or 23% of r²SCAN+rVV10's value. RPBE, without dispersion, has the opposite sign to r²SCAN+rVV10."}, {"quantity": "reaction energy with all the products on the surface, from the reactants apart", "eV": {"r²SCAN+rVV10": -1.98, "optB88-vdW": -1.55, "rev-vdW-DF2": -1.58, "RPBE": 0.4}, "agreement": "The slab's 3 methods with dispersion agree on the sign, and span 0.43 eV, or 22% of r²SCAN+rVV10's value. RPBE, without dispersion, has the opposite sign to r²SCAN+rVV10."}], "states": [{"state": "the saddle", "is": "a saddle", "energy_eV": -1.4, "lengths_Å": {"Si65–O83": 2.24, "Si65–Ru49": 2.39, "O83–Ru53": 2.09}, "imaginary_wavenumber_per_cm": 167, "bonded_neighbours_Å": {"Ru49": "Si65 2.39, 9 Ru at 2.58 to 2.76", "Ru53": "O83 2.09, 9 Ru at 2.61 to 2.77", "Si65": "O81 1.73, O79 1.80, O83 2.24, C69 1.88, Ru49 2.39", "O83": "H84 0.96, Ru53 2.09, Si65 2.24"}, "bader_charges_e": {"Ru49": -0.28, "Ru53": 0.23, "Si65": 2.43, "O83": -1.19, "sum over the atoms from the gas": -0.39}, "work_function_eV": 4.22, "dipole_e_Å": 0.52, "other_bonds_since_the_reactants": "Ru52–O81 and Ru64–O79 formed"}, {"state": "the path's end", "is": "a minimum", "energy_eV": -1.98, "lengths_Å": {"Si65–O83": 3.55, "Si65–Ru49": 2.36, "O83–Ru53": 2.19}, "bonded_neighbours_Å": {"Ru49": "Si65 2.36, 9 Ru at 2.59 to 2.75", "Ru53": "O83 2.19, 9 Ru at 2.58 to 2.75", "Si65": "O81 1.70, O79 1.73, C69 1.88, Ru49 2.36", "O83": "H84 0.97, Ru56 2.18, Ru53 2.19"}, "bader_charges_e": {"Ru49": -0.35, "Ru53": 0.14, "Si65": 2.4, "O83": -1.15, "sum over the atoms from the gas": -0.43}, "work_function_eV": 4.11, "dipole_e_Å": 0.58, "other_bonds_since_the_reactants": "Ru52–O81, Ru56–O83 and Ru64–O79 formed"}]}, {"sort": "scission of one of its C–H bonds", "equation": "Si(nBu)(OH)₃ → C₄H₁₁O₃Si* + H*, by C–H scission", "reacting_bonds": {"where_the_path's_search_began": "at a C bonded to one C, two H and one Si, over one Ru atom", "bonds_to_break": ["C69–H77"], "pairs_that_the_search_drew_together": ["H77–Ru57", "C69–Ru57"]}, "outcome": "One saddle was found on the path. The product has a lower form, which a learned potential found and DFT relaxed, and the way to it wasn't calculated. The reaction energy is that form's.", "doubts": ["Some of these results are doubtful; see the notes after them."], "values": [{"quantity": "barrier, from the bound molecule to the highest saddle", "eV": {"r²SCAN+rVV10": 0.46, "optB88-vdW": 0.67, "rev-vdW-DF2": 0.52, "RPBE": 1.01}, "agreement": "The slab's 3 methods with dispersion span 0.21 eV, or 46% of r²SCAN+rVV10's value."}, {"quantity": "energy of the highest saddle, from the reactants apart", "eV": {"r²SCAN+rVV10": -1.24, "optB88-vdW": -0.76, "rev-vdW-DF2": -0.81, "RPBE": 1.25}, "agreement": "The slab's 3 methods with dispersion agree on the sign, and span 0.48 eV, or 39% of r²SCAN+rVV10's value. RPBE, without dispersion, has the opposite sign to r²SCAN+rVV10."}, {"quantity": "reaction energy with all the products on the surface, from the reactants apart", "eV": {"r²SCAN+rVV10": -2.15, "optB88-vdW": -1.62, "rev-vdW-DF2": -1.67, "RPBE": 0.33}, "agreement": "The slab's 3 methods with dispersion agree on the sign, and span 0.53 eV, or 25% of r²SCAN+rVV10's value. RPBE, without dispersion, has the opposite sign to r²SCAN+rVV10."}], "states": [{"state": "the saddle", "is": "a saddle", "energy_eV": -1.24, "lengths_Å": {"C69–H77": 1.5, "H77–Ru57": 1.68, "C69–Ru57": 2.35}, "imaginary_wavenumber_per_cm": 931, "bonded_neighbours_Å": {"Ru57": "H77 1.68, C69 2.35, 9 Ru at 2.66 to 2.74", "C69": "H78 1.10, C68 1.54, Si65 1.82, Ru57 2.35", "H77": "Ru57 1.68"}, "bader_charges_e": {"Ru57": 0.03, "C69": -0.97, "H77": -0.03, "sum over the atoms from the gas": -0.21}, "work_function_eV": 3.63, "dipole_e_Å": 0.85, "other_bonds_since_the_reactants": "Ru58–O79 and Ru62–O81 formed"}, {"state": "the settled product", "bonded_neighbours_Å": {"Ru57": "C69 2.18, 9 Ru at 2.58 to 2.75", "C69": "H78 1.10, C68 1.52, Si65 1.81, Ru57 2.18", "H77": "Ru59 1.89, Ru54 1.91, Ru55 1.92"}, "bader_charges_e": {"Ru57": 0.1, "C69": -1.05, "H77": -0.31}, "work_function_eV": 3.68, "dipole_e_Å": 0.82}], "notes_on_the_results": {"doubts": ["In the saddle the molecule comes within 2.8 Å of its periodic image, so the values are those of a crowded layer."]}}], "rates": {"about": "Rates are by transition-state theory, from each named method's energies on r²SCAN+rVV10's structures, with a value for each temperature. The spread is the range of the methods' logarithms. rev-vdW-DF2 and optB88-vdW are close kin, so their agreement shows little. Gases are ideal, with their translation, rigid rotation, symmetry number and spin. Calculated vibrations are r²SCAN+rVV10's harmonic ones, of the whole molecule and of the surface's light atoms that it engages. A small imaginary one counts as real, and any under 50 cm⁻¹ is raised to that. Estimated vibrations come from a rule of ours, which turns a gas's rigid motions into soft vibrations and is fitted to calculated ones, so their prefactors are only typical ones. On 919 calculated states, most of them outside that fit, it misses the free energy's thermal part by 12% on average (about 13-fold in a rate at 280 °C), and by far more with bulky ligands, so it's shifted to match a like calculated state where there is one. Every site is taken to cover 0.2 nm², to match the calculated one, to ignore its neighbours and to trap each molecule that strikes it while it's empty. Desorption follows from that by detailed balance. “At once” marks a constant over kT/h, about 10¹³ s⁻¹, where this theory fails and no spread is given. A reaction's rate is how fast an unreacted site is converted for good, if that were its only reaction. A product can fall back until its by-product leaves, or until a further step uses it up, which is assumed to take a second. Only the time that a site spends unreacted is counted, so a rate can exceed that step's. An H atom that splits off an arriving molecule on a metal is assumed not to return. The rate includes the wait for a molecule, so it can't exceed the collisions, and methods that all reach that limit may still differ on the barrier. Tunnelling, other conformers and a weakly bound molecule's free gliding are left out, so the spread isn't the whole error. These are single steps on an ideal face, and not rates of growth.", "celsius": [150, 250, 350, 450], "gas_pressure_Pa": 10, "log10_collisions_with_a_site_per_second": [4.3, 4.3, 4.3, 4.2], "the_whole_molecule": {"vibrations": "calculated", "entropy_of_adsorption_J_per_mol_K_at_250_C_and_1_bar": -211, "desorption": {"log10_prefactor_per_second_at_250_C": 19.1, "arrhenius_activation_energy_eV_at_250_C": {"r²SCAN+rVV10": 1.63, "rev-vdW-DF2": 1.27, "optB88-vdW": 1.37}, "log10_rate_constant_per_second": {"r²SCAN+rVV10": [-0.4, 3.4, 5.9, 7.7], "rev-vdW-DF2": [4.0, 6.9, 8.8, 10.2], "optB88-vdW": [2.8, 5.9, 8.0, 9.5], "spread": [4.4, 3.5, 2.9, 2.5]}}, "log10_share_of_sites_taken_if_it_did_not_react": {"r²SCAN+rVV10": [0.0, 0.0, -1.6, -3.5], "rev-vdW-DF2": [-0.2, -2.6, -4.6, -6.0], "optB88-vdW": [0.0, -1.6, -3.8, -5.3], "spread": [0.2, 2.6, 3.0, 2.5]}}, "reactions": [{"equation": "Si(nBu)(OH)₃ → C₄H₁₁O₃Si* + H*, by O–H scission", "note": "By r²SCAN+rVV10 at 450 °C its H could return within a second, so its rate holds only if that H is carried off.", "vibrations": "calculated and estimated", "over_its_transition_state_from_the_bound_molecule": {"log10_prefactor_per_second_at_250_C": 12.8, "arrhenius_activation_energy_eV_at_250_C": {"r²SCAN+rVV10": 0.26, "rev-vdW-DF2": 0.25, "optB88-vdW": 0.31}, "log10_rate_constant_per_second": {"r²SCAN+rVV10": [9.7, 10.3, 10.7, 11.0], "rev-vdW-DF2": [9.8, 10.4, 10.8, 11.1], "optB88-vdW": [9.1, 9.8, 10.3, 10.7], "spread": [0.7, 0.6, 0.5, 0.4]}}, "log10_reverse_rate_constant_per_second": {"r²SCAN+rVV10": [0.1, 2.8, 4.6, 6.0], "rev-vdW-DF2": [1.1, 3.6, 5.3, 6.5], "optB88-vdW": [0.7, 3.3, 5.1, 6.3], "spread": [1.0, 0.8, 0.7, 0.5]}, "log10_chance_that_a_colliding_molecule_reacts_before_it_leaves": {"r²SCAN+rVV10": [0.0, 0.0, 0.0, 0.0], "rev-vdW-DF2": [0.0, 0.0, 0.0, -0.1], "optB88-vdW": [0.0, 0.0, 0.0, 0.0], "spread": [0.0, 0.0, 0.0, 0.1]}, "log10_rate_per_site_per_second_if_it_were_the_only_reaction": {"r²SCAN+rVV10": [4.3, 4.3, 4.3, 4.2], "rev-vdW-DF2": [4.3, 4.3, 4.3, 4.2], "optB88-vdW": [4.3, 4.3, 4.3, 4.2], "spread": [0.0, 0.0, 0.0, 0.0]}}, {"equation": "Si(nBu)(OH)₃ → Si(nBu)(OH)₂* + OH*", "note": "By r²SCAN+rVV10 at 150 °C its product mostly falls back, so its rate rests on the assumed further step, and would be higher if that is quicker, as when its parts move apart on the metal or one of them desorbs.", "vibrations": "calculated", "over_its_transition_state_from_the_bound_molecule": {"log10_prefactor_per_second_at_250_C": 11.4, "log10_rate_constant_per_second": {"r²SCAN+rVV10": [8.2, 8.8, 9.2, 9.5], "rev-vdW-DF2": [8.7, 9.2, 9.6, 9.8], "optB88-vdW": [7.5, 8.2, 8.7, 9.1], "spread": [1.2, 1.0, 0.9, 0.7]}}, "log10_rate_per_site_per_second_if_it_were_the_only_reaction": {"r²SCAN+rVV10": [2.5, 1.8, -0.3, -2.5], "rev-vdW-DF2": [2.0, -1.1, -3.5, -5.3], "optB88-vdW": [0.6, -1.4, -3.8, -5.5], "spread": [1.9, 3.2, 3.5, 3.0]}}, {"equation": "Si(nBu)(OH)₃ → C₄H₁₁O₃Si* + H*, by C–H scission", "note": "By r²SCAN+rVV10 at 250 °C its H could return within a second, so its rate holds only if that H is carried off.", "vibrations": "calculated and estimated", "over_its_transition_state_from_the_bound_molecule": {"log10_prefactor_per_second_at_250_C": 12.4, "log10_rate_constant_per_second": {"r²SCAN+rVV10": [8.8, 9.5, 9.9, 10.3], "rev-vdW-DF2": [8.0, 8.8, 9.4, 9.9], "optB88-vdW": [6.2, 7.4, 8.2, 8.8], "spread": [2.6, 2.1, 1.7, 1.5]}}, "log10_rate_per_site_per_second_if_it_were_the_only_reaction": {"r²SCAN+rVV10": [4.3, 4.3, 4.3, 4.2], "rev-vdW-DF2": [4.3, 4.3, 4.2, 3.7], "optB88-vdW": [4.3, 4.3, 4.0, 3.5], "spread": [0.0, 0.0, 0.3, 0.7]}}]}, "run_times": ["placing of the adsorbate's starts, by geometry alone: 5 s on 4 vCPUs (AMD EPYC).", "relaxations with a learned potential, and not DFT, 2 runs (84 atoms): 2 to 31 s each on one shared H100.", "anneals by molecular dynamics, and relaxations with a learned potential, and not DFT, 4 runs (84 atoms): 14 to 65 s each on one shared H100.", "search for poses with the learned potential PET-MAD-S 1.6.0 and D3 (84 atoms): 1,409 s on 16 vCPUs (AMD EPYC).", "r²SCAN+rVV10 relaxation, with the learned potential PET-MAD choosing the steps, 10 runs (64 to 84 atoms): 83 to 1,560 s each on 16 vCPUs (AMD EPYC, Intel Xeon).", "r²SCAN+rVV10 single point, with a search for lower electronic states, 14 runs (64 to 84 atoms): 583 to 2,483 s each on 16 vCPUs (AMD EPYC, Intel Xeon).", "r²SCAN+rVV10 relaxation of a molecule in the DFT code, with the learned potential PET-MAD choosing the steps (20 atoms): 67 s on 8 vCPUs (AMD EPYC).", "r²SCAN+rVV10 single point of a molecule in the DFT code, with a search for lower electronic states (20 atoms): 62 s on 8 vCPUs (AMD EPYC).", "search for the step's paths with the learned potential PET-MAD and D3(BJ), 3 runs (84 atoms): 1,211 to 2,965 s each on 16 vCPUs (AMD EPYC, Intel Xeon).", "r²SCAN+rVV10 search for saddles and their ends in the DFT code, with the learned potential PET-MAD choosing the steps, 3 runs (84 atoms): 1,892 to 8,034 s each on 32 vCPUs (AMD EPYC, Intel Xeon).", "rev-vdW-DF2 single point, with a search for lower electronic states, 4 runs (64 to 84 atoms): 313 to 1,331 s each on 16 vCPUs (AMD EPYC, Intel Xeon).", "optB88-vdW single point, with a search for lower electronic states, 4 runs (64 to 84 atoms): 338 to 682 s each on 16 vCPUs (AMD EPYC, Intel Xeon).", "RPBE single point, with a search for lower electronic states, 4 runs (64 to 84 atoms): 231 to 807 s each on 16 vCPUs (AMD EPYC, Intel Xeon).", "rev-vdW-DF2 single point of a molecule in the DFT code, with a search for lower electronic states (20 atoms): 23 s on 8 vCPUs (AMD EPYC).", "optB88-vdW single point of a molecule in the DFT code, with a search for lower electronic states (20 atoms): 107 s on 8 vCPUs (Intel Xeon).", "RPBE single point of a molecule in the DFT code, with a search for lower electronic states (20 atoms): 63 s on 8 vCPUs (Intel Xeon).", "rev-vdW-DF2 single points on 3 structures in the DFT code, with a search for lower electronic states, 3 runs (84 atoms): 1,022 to 8,555 s each on 16 vCPUs (AMD EPYC, Intel Xeon).", "optB88-vdW single points on 3 structures in the DFT code, with a search for lower electronic states, 3 runs (84 atoms): 1,048 to 1,243 s each on 16 vCPUs (AMD EPYC).", "RPBE single points on 3 structures in the DFT code, with a search for lower electronic states, 3 runs (84 atoms): 936 to 1,412 s each on 16 vCPUs (AMD EPYC).", "r²SCAN+rVV10 force constants by finite differences in the DFT code, 22 runs (64 to 84 atoms): 284 to 4,050 s each on 16 vCPUs (AMD EPYC, Intel Xeon).", "r²SCAN+rVV10 force constants by finite differences in the DFT code (20 atoms): 806 s on 8 vCPUs (AMD EPYC)."]}